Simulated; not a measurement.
{"formula": "SrPd2F8", "space_group": "C2/m", "property": "refractive index and optical absorption", "method": {"name": "r²SCAN by independent particles, moved to HSE06's gap, without excitons, local fields, phonons or spin–orbit coupling", "program": "dft", "known_error": "We have no test on magnets, and in our tests on 54 other crystals with direct gaps over 1.2 eV, it missed the refractive index measured below the gap by 3% on average."}, "notes": ["The onsets share the error of HSE06's gap. In our one test on a magnet of a 4d or 5d metal HSE06's gap was about 2 eV wider than the measured one, and in 44 magnetic insulators of 3d metals it missed by 0.7 eV on average.", "The remaining notes are on the crystal's structure and ground state.", "r²SCAN can choose the wrong magnetic order, or give one to a crystal that really has none."], "caution": "Some of these results are doubtful; see the notes after them.", "values": {"refractive_index_at_long_wavelengths": 1.84, "electronic_permittivity": 3.44, "refractive_index_at_589_nm": 1.98, "refractive_index_at_589_nm_by_polarisation": {"perpendicular to the bc plane": 1.72, "along b": 1.77, "along c": 2.44}, "birefringence_at_long_wavelengths": 0.434, "birefringence_at_589_nm": 0.718, "abbe_number": 6.7, "onset_of_direct_absorption_at_1_per_μm_eV": 3.27, "onset_above_band_gap_eV": 0.02, "onset_of_direct_absorption_at_10_per_μm_eV": 3.27, "direct_absorption_at_589_nm_per_μm": 0, "efficiency_of_an_ideal_solar_cell_0.5_μm_thick_by_direct_absorption_percent": 2.4}, "structure": {"cell": {"a": 9.781, "b": 7.66, "c": 4.47, "beta": 97.59}, "sites": [["Sr", "2a", 0, 0, 0], ["Pd", "4i", 0.3818, 0, 0.7285], ["F", "4i", 0.1836, 0, 0.696], ["F", "4i", 0.4097, 0, 0.2351], ["F", "8j", 0.1159, 0.2487, 0.2634]], "relaxed_in": "r²SCAN", "starting_structure": "a calculated one from the Alexandria database"}, "ground_state": {"method": "r²SCAN", "program": "dft", "energy_above_hull_meV_per_atom": 89, "magnetic_order": "antiferromagnetic"}, "notes_on_the_results": {"notes": ["Every transition is moved up by 1.78 eV, which makes the least direct gap 3.27 eV, as in HSE06. The band gap in HSE06 is 3.24 eV, and without phonons nothing is absorbed between the two.", "The transition across r²SCAN's least direct gap is weak: its Kane energy 2|p|²/m is 0.37 eV, as a mean over polarisations. The first transition at that point whose mean Kane energy is 1 eV or more lies 0.07 eV higher. But absorption is strong just above that gap, so the transition across the least direct gap doesn't describe the edge.", "Some polarisation reaches 1 per μm at 3.27 eV, and each has done so by 3.65 eV. But they don't all reach it at once until 4.06 eV.", "Up to 10 eV, the mean ε₂, smoothed by 0.1 eV, has peaks of 10 at 3.4 eV, 1.1 at 4.4 eV and 5.1 at 7.3 eV.", "The mean indices, the absorption, its onsets and the efficiency are from n and k averaged over the three principal polarisations, whose permittivities are the eigenvalues of the complex tensor. The electronic permittivity is the mean of those eigenvalues in the static limit, and so needn't be the mean index squared.", "At photon energies where a polarisation has a negative ε₁ and an ε₂ under 0.05, it reflects light and hardly absorbs it, so its k counts as zero in the absorption, the onsets and the efficiency.", "The shift exceeds the gap that it corrects, so the strength of the absorption near the edge is uncertain. Where that absorption is strong, the index is uncertain too, even at long wavelengths. In a magnet one shift for all transitions is crude, and those within an ion's own shell, which colour many such crystals, are missing.", "The remaining notes are on the crystal's structure and ground state.", "Without a U, the gap in r²SCAN of a compound with moments on an open d shell can be several times too narrow."]}, "run_times": {"this_property": ["HSE06 single point with band energies (22 atoms, 24 k-points, bands at 9 k-points, spin-polarised): 79 s on 16 vCPUs (AMD EPYC).", "r²SCAN single point with independent-particle optics (22 atoms, 120 k-points, 202 bands, k·p interpolation between the k-points, spin-polarised): 2.1 min on 16 vCPUs (AMD EPYC).", "r²SCAN single point with independent-particle optics (22 atoms, 120 k-points, 1 k-point for the optics, 59 empty bands, spin-polarised): 62 s on 16 vCPUs (AMD EPYC).", "Together these used 71 vCPU-minutes."]}}